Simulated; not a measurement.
{"step": "SiF2* → SiF* + F*", "face": "Mo₅Si₃(110)", "about": "Part of a network of reactions for the thermal atomic layer deposition of Mo5Si3 on itself. The slab was cut from the crystal at rev-vdW-DF2's lattice (a = 9.661, c = 4.905 Å), and is 6.8 Å thick, with its lowest 39% of atoms held and Si outermost. In rev-vdW-DF2 it had the lowest surface energy of 18 endings of 3 low-index faces that aren't polar, each in its smallest cell, at chemical potentials midway between those of the film's equilibria with its two neighbouring solids. In rev-vdW-DF2's tests of this slab with Cl, CO and an adatom, a finer k-mesh than the energies' moved an energy of adsorption by up to 0.01 eV (0.7%), a wider cell (where the site was the same) by 0.010 eV (0.5%), and more held layers by 0.11 eV (5.8%), where the percentages are of those energies' mean size.", "method": "Plane-wave PAW DFT in our DFT code. rev-vdW-DF2 made the structures and vibrations, from starts that learned potentials proposed, and r²SCAN+rVV10, optB88-vdW and RPBE are single points on those structures. optB88-vdW is close kin to rev-vdW-DF2, so their agreement shows little, and RPBE has no dispersion, so it binds large fragments too weakly. A star marks what is adsorbed. Each fragment is alone in its cell on a clean face, where a film that grows is crowded and rough. Energies are electronic, with no zero-point energy unless they say so. The slab is Mo30Si24, with its lowest 21 atoms held, in a cell of 1.01 nm² by 22.5 Å, with a dipole correction. Its k-mesh is 2×2 shifted for structures and 3×3 for energies, which are extrapolated from a Gaussian smearing of 0.2 eV. Each energy had a search for lower electronic states. rev-vdW-DF2's also tested for a magnet, and the other methods have spin only where it found one. Wavenumbers are with the slab held still, so by the reduced mass the stretch of a bond to one of its atoms is too low, by up to about half where that atom is much the lighter. Reactants and products are each at their lowest found, and apart, from runs that aren't among those timed here. Free molecules and solids were relaxed in rev-vdW-DF2 too, in cells and meshes of their own, and each method has one cutoff for them and the slab. Atoms count as bonded within 1.22 times the sum of their covalent radii plus 0.1 Å, and hollows of different stacking aren't told apart.", "search": "The learned potential PET-MAD began 18 scans and 40 guesses with the bonds half made, and refined the lowest, which it also tried at 24 other places. Another learned potential climbed from 32 copies of the lowest tops. DFT tried 3 of the lowest paths, and a lower one may exist. Moves between sites and conformers are taken to be faster than the step. One calculator jumped between all these structures, which is the likely cause of any warning on its trajectory's energy.", "known_errors": ["Against 15 barriers of small molecules on Ru, Rh, Ir and NiAl, derived from measurements (three are those of functionals that match molecular beams, one of them RPBE), the mean absolute error was 0.41 eV (46% of the mean size) in rev-vdW-DF2, 0.50 (55%) in r²SCAN+rVV10, 0.35 (39%) in optB88-vdW and 0.16 (18%) in RPBE. On average rev-vdW-DF2 put the 7 from the gas 0.56 eV (77%) too low, the 5 splittings on the surface 0.29 eV (31%) too low and the 3 recombinations 0.28 eV (22%) too high. In rev-vdW-DF2, 29 differences between them of over 0.2 eV (0.87 on average) were 58% off, and 86% had the right sign. So rev-vdW-DF2 missed our pass mark (0.2 eV and 25%, with differences under 50% off and 85% right in sign). RPBE met it. Trends between faces are barely tested. No measured case had a halogen, a precursor or a large ligand, or was on Mo or a silicide.", "A random 162 steps were searched again on PET-MAD alone, about three times as hard and from another seed. In rev-vdW-DF2 its top was over 0.1 eV lower (about 14% of a typical barrier) in 24, and that much higher in 11. Only 10 of the lower ones were converged saddles that lead to the products, and those were at most 0.5 eV lower.", "As a test of the program alone, VASP made r²SCAN+rVV10 single points on the same structures for 1099 steps of smaller fragments without spin. Its barriers differed from our DFT code's by a mean 0.004 eV (0.6% of their mean size), and by at most 0.03."], "outcome": "The top is a saddle that was converged on DFT's forces, with a negative curvature along its mode. DFT relaxations from its two sides gave the structures before and after it. Those could stop at 0.05 eV/Å, so either may be a shelf and no true minimum.", "top_above_the_reactants_eV": {"rev-vdW-DF2": 0.93, "r²SCAN+rVV10": 1.03, "optB88-vdW": 0.95, "RPBE": 1.04, "range": "0.11 eV, 11% of their mean size (0.10 eV without RPBE)"}, "top_above_the_free_molecule_eV": {"rev-vdW-DF2": -1.29, "r²SCAN+rVV10": -1.57, "optB88-vdW": -1.25, "RPBE": -0.71, "range": "0.86 eV, 71% of their mean size (0.32 eV without RPBE)", "signs": "agree"}, "reaction_energy_eV": {"rev-vdW-DF2": 0.5, "r²SCAN+rVV10": 0.52, "optB88-vdW": 0.54, "RPBE": 0.5, "range": "0.04 eV, 8% of their mean size (0.04 eV without RPBE)", "signs": "agree"}, "rates": {"about": "By transition-state theory, at kT/h over the highest in free energy of the top and the two sides, with no tunnelling, diffusion or count of equivalent paths. Where two fragments meet, a constant is per site, and is to be multiplied by both coverages. The adsorbate's atoms vibrate harmonically on a rigid slab, with imaginary modes and those under 50 cm⁻¹ raised to that, which understates the entropy of what is loosely bound.", "°C": [200, 300, 400], "forward": {"rev-vdW-DF2_zero_point_change_to_the_top_eV": -0.02, "rev-vdW-DF2_prefactor_over_the_top_at_300_°C_per_s": "1.3e+12", "log10_rate_constant_per_s": {"rev-vdW-DF2": [2.4, 4.1, 5.3], "r²SCAN+rVV10": [1.4, 3.2, 4.6], "optB88-vdW": [2.2, 3.9, 5.2], "RPBE": [1.2, 3.1, 4.5], "range": [1.2, 1.0, 0.8], "range_without_RPBE": [1.0, 0.9, 0.7]}}, "backward": {"rev-vdW-DF2_zero_point_change_to_the_top_eV": -0.01, "rev-vdW-DF2_prefactor_over_the_top_at_300_°C_per_s": "1.2e+12", "log10_rate_constant_per_s": {"rev-vdW-DF2": [7.5, 8.3, 8.9], "r²SCAN+rVV10": [6.7, 7.7, 8.3], "optB88-vdW": [7.7, 8.5, 9.0], "RPBE": [6.4, 7.4, 8.1], "range": [1.3, 1.1, 0.9], "range_without_RPBE": [1.0, 0.8, 0.7]}}, "from_the_gas": {"about": "Of an ideal gas that is trapped at every collision, and then either leaves or takes this step, on 15 sites a nm².", "collisions_per_site_and_s_at_10_Pa": [9900.0, 9000.0, 8300.0], "log10_chance_per_collision": {"rev-vdW-DF2": [0.0, 0.0, 0.0], "r²SCAN+rVV10": [0.0, 0.0, 0.0], "optB88-vdW": [0.0, 0.0, 0.0], "RPBE": [0.0, 0.0, -0.2], "range": [0.0, 0.0, 0.2], "range_without_RPBE": [0.0, 0.0, 0.0]}}}, "in_rev-vdW-DF2": {"apart": {"SiF2*": "Si to 2 Mo", "F*": "F to 1 Si", "SiF*": "Si to 2 Mo and 1 Si"}, "along_the_path": {"before": {"eV_against_the_top_on_the_structures_mesh": -0.89, "parting_Si2–F3_Å": 1.62, "bonded": "Si to 2 Mo"}, "top": {"eV_against_the_top_on_the_structures_mesh": 0.0, "parting_Si2–F3_Å": 2.67, "bonded": "Si to 2 Mo; F to 1 Si"}, "after": {"eV_against_the_top_on_the_structures_mesh": -0.01, "parting_Si2–F3_Å": 2.99, "bonded": "Si to 2 Mo and 1 Si; F to 1 Si"}}, "at_the_top": {"bonds_to_the_slab_Å": {"Si2–Mo(s)": [2.39, 2.39], "F3–Si(s)": [1.68]}, "own_bonds_Å": {"F1–Si2": 1.6}, "bader_charge_e": -0.83, "bader_charges_e": {"F1": -0.85, "Si2": 0.91, "F3": -0.89}, "work_function_eV": {"clean": 4.92, "with_it": 5.15}, "d_band_centre_of_the_bonded_atoms_when_clean_eV": -0.32, "largest_move_of_a_slab_atom_Å": 0.19, "wavenumbers_cm-1": "35i 112 143 145 173 281 284 508 875", "structure_Å": "F1 0.00 0.00 2.57; Si2 0.17 -0.16 0.98; F3 2.12 -1.98 0.93; Mo(s) 1.27 0.80 -0.91; Mo(s) -0.71 -1.33 -0.91; Si(s) 2.21 -2.06 -0.74"}}, "notes": ["No barrier was sought between the gas and its adsorbed state."], "run_times": ["a search for a fragment's poses with the learned potential PET-MAD (57 atoms): 368 s on 16 vCPUs (Intel Xeon).", "a search for a step's saddles with the learned potential PET-MAD (57 atoms): 212 s on 16 vCPUs (Intel Xeon).", "rev-vdW-DF2 search for a saddle and its ends in our DFT code, with the learned potential PET-MAD choosing the steps, 2 runs (57 atoms): 348 to 401 s each on 16 vCPUs (AMD EPYC, Intel Xeon).", "rev-vdW-DF2 relaxation of a slab in our DFT code (54 atoms): 20 s on 16 vCPUs (AMD EPYC).", "rev-vdW-DF2 single point on a slab in our DFT code, with a search for lower electronic states, 3 runs (54 to 57 atoms): 14 to 143 s each on 16 vCPUs (AMD EPYC, Intel Xeon).", "r²SCAN+rVV10 single point on a slab in our DFT code, with a search for lower electronic states, 2 runs (54 to 57 atoms): 105 to 108 s each on 16 vCPUs (AMD EPYC, Intel Xeon).", "optB88-vdW single point on a slab in our DFT code, with a search for lower electronic states, 2 runs (54 to 57 atoms): 18 to 19 s each on 16 vCPUs (AMD EPYC).", "RPBE single point on a slab in our DFT code, with a search for lower electronic states, 2 runs (54 to 57 atoms): 16 to 20 s each on 16 vCPUs (AMD EPYC).", "searches for saddles and their ends with a learned potential, and not DFT (57 atoms): 18 s on one shared H100.", "rev-vdW-DF2 force constants of an adsorbate by finite differences in our DFT code (57 atoms): 219 s on 16 vCPUs (AMD EPYC)."]}